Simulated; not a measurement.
{"formula": "Tb3Si2S8I", "space_group": "C2/c", "property": "elastic stiffness", "method": {"name": "r²SCAN, from the stresses under strains of about 1% with the atoms relaxed, at 0 K", "program": "our DFT code", "known_error": "In our tests of r²SCAN on semiconductors and insulators without moments, the bulk modulus was typically 6% from the measured one (167 crystals), and the shear modulus 4%, mostly too high (57)."}, "notes": ["The constants are the independent ones, in Voigt's notation, with x along a and y in the plane of a and b.", "The first three moduli are a polycrystal's, as Hill's means of Reuss's and Voigt's bounds, and they give the sound speeds and the Debye temperature. The hydrostatic bulk modulus is a single crystal's, in the limit of zero pressure. The minimum conductivity is Cahill's estimate of what vibrations alone would carry in the same solid fully disordered, at high temperature, and isn't the crystal's.", "An elastically stable crystal can still have unstable vibrations.", "With 4f held in the core, any softening from those electrons' order or their response to a strain is left out. In our tests on 19 such crystals of trivalent lanthanides, eight of them elements, the bulk modulus was typically 4% from the measured one.", "The values leave out spin–orbit coupling.", "The remaining notes are on the crystal's structure and ground state.", "Tb is calculated as trivalent, with its 4f electrons held in the core, so their moment and levels are left out. Its PAW file is pslibrary's, regenerated with an added f projector that was set by agreement with VASP.", "The gap in r²SCAN is usually too narrow, but the 4f levels that are left out, above all Pr's and Tb's, can really lie inside a wide gap, and make the real one narrower still.", "With spin–orbit coupling a gap in r²SCAN is usually too narrow, so it needn't be nearer the real one than the gap without.", "The ground state's values with spin–orbit coupling are our DFT code's without it, plus the changes that VASP finds in r²SCAN, since our DFT code can't add it with our PAW files that hold 4f electrons in the core."], "caution": "The crystal's structure or ground state is in some doubt; see the notes after the results.", "structure": {"cell": {"a": 15.743, "b": 7.649, "c": 10.665, "beta": 99.41}, "sites": [["Tb", "4e", 0, 0.1143, 0.25], ["Tb", "8f", 0.2014, 0.3745, 0.6802], ["Si", "8f", 0.158, 0.0383, 0.0241], ["S", "8f", 0.0682, 0.1641, 0.5319], ["S", "8f", 0.1432, 0.2514, 0.1442], ["S", "8f", 0.147, 0.0982, 0.829], ["S", "8f", 0.2178, 0.4332, 0.4131], ["I", "4e", 0, 0.5199, 0.25]], "relaxed_in": "r²SCAN", "starting_structure": "a measured one from the Crystallography Open Database"}, "values": {"bulk_modulus_GPa": 59.0, "shear_modulus_GPa": 24.8, "young_modulus_GPa": 65.2, "poisson_ratio": 0.32, "elastically_stable": true, "elastic_constants_GPa": {"C11": 87.2, "C12": 41.8, "C13": 33.6, "C22": 83.9, "C23": 50.7, "C33": 112, "C44": 37.2, "C55": 16.7, "C66": 27.9, "C15": 7.9, "C25": -5.6, "C35": -5.8, "C46": -1.1}, "density_g_per_cm3": 4.8, "hydrostatic_bulk_modulus_GPa": 58.5, "bulk_modulus_bounds_GPa": [58.5, 59.5], "shear_modulus_bounds_GPa": [22.7, 26.9], "universal_anisotropy_index": 0.95, "bulk_over_shear_modulus": 2.38, "young_moduli_along_x_y_z_GPa": [58.2, 49.2, 79.8], "linear_compressibilities_along_x_y_z_per_TPa": [7.03, 5.93, 4.12], "longitudinal_sound_speed_km_per_s": 4.38, "transverse_sound_speed_km_per_s": 2.27, "mean_sound_speed_km_per_s": 2.54, "debye_temperature_K": 267, "minimum_lattice_thermal_conductivity_W_per_m_K": 0.62}, "measured": ["Measured: density 4.858 g/cm³ (single crystal, calculated from X-ray cell)."], "ground_state": {"method": "r²SCAN", "program": "our DFT code", "energy_above_hull_meV_per_atom": 13, "magnetic_order_without_4f_moments": "none"}, "notes_on_the_results": {"notes": ["The remaining notes are on the crystal's structure and ground state.", "The ground state's band edges weren't searched for again with spin–orbit coupling, so its gap with that may be too wide."]}, "run_times": {"this_property": ["Our DFT code, r²SCAN relaxation in a fixed cell for the elastic constants, 9 runs (28 atoms, 30 k-points): from 22 s (3 steps) to 55 s (6 steps) on 16 vCPUs (AMD EPYC), summing to 5.7 min."]}}